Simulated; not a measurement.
{"material": "NbTe4", "space_group": "P4/mcc (124)", "method": "Plane-wave PAW DFT in our DFT code, on a perfect, fully ordered crystal, which may really be disordered, or stable only at another pressure or temperature. The main method, r²SCAN, relaxed it at 0 K within its space group, and searched its primitive cell for a lower electronic or magnetic state. Its Fermi surface is in r²SCAN, PBEsol, LAK (the meta-GGA of Lebeda, Aschebrock and Kümmel), HSE06 and r²SCAN with spin–orbit coupling, all from that structure and any moments, with no further search. Spin–orbit coupling is left out unless it's named. The interpolated bands were cut into sheets at a row of energies, for a thermal mean at 295 K, and Chambers's formula was summed over the electrons' semiclassical orbits on them, without magnetic breakdown. Except in any section on phonons, the scattering isn't calculated. Every state is assumed to have either the same mean free path λ or the same relaxation time, whose size then cancels from the weak-field Hall coefficient.", "definitions": "The Hall tensor R is that of E = (R B) × J, and is negative for electrons. Its mean is a third of its trace. The Hall density is 1/|eR|, from that mean, and counts the carriers only for a single round pocket. ρλ is the resistivity times an equal path, and its mean is that of the mean conductivity. The Hall mobility is the size of the mean R over the mean resistivity, so in an anisotropic metal it mixes directions. It's left out where the anisotropy is extreme, or puts it above the mobility for every choice of axes. The ballistic conductance is per area of the named plane. x lies along a, y in the plane of a and b, and z at right angles to both.", "tests": "Our tests, as shares of a Hall tensor's largest component (or of 0.5e-10 m³/C, if that is more), for assumed scattering: in the main method, finer meshes and sheets moved about 4,000 metals' tensors at 0 K by a median 0.3%, about one in 100 by over 10%, and the worst by 56%. Our own sum over the triangles stands in for the orbits where the usual sheets failed, where ρλ differs over tenfold between directions, or where the tensors at 0 and 295 K lie very far apart. In PBEsol, VASP with BoltzTraP2 repeated 131 cells of up to 8 atoms within a median 2.5% for equal paths and 5% for equal times, though a tenth were over about 20% off, and the worst 73%. The finer settings moved the mean transverse magnetoresistance at 100 T nm by a median 0.3% of itself and up to 20%, where it's over 0.001%. HSE06's k-mesh is twice as coarse as the others', and neither it nor the phonons' meshes were tested.", "lab_check": "Our Hall coefficients missed their lab check, which was fixed beforehand for equal paths. In 15 nonmagnetic compounds at room temperature, two of them silicides and none an aluminide, the main method's differed from the measured ones by a median 59%, with one sign wrong, and 5 of 14 elements' signs were wrong too. For equal times the compounds' differed by 57%, with no sign wrong. With the phonons' own scattering they differed by 39%, with no sign wrong, in the 14 that gave a value. Most of the measurements are of films or were read off figures, and three doubtful ones were left out. Other studies of three of our worst misses, which we looked for only afterwards, differ from those used by up to tenfold and lie nearer to ours, so these figures may overstate our errors up to twofold.", "series": ["The Nb–Te system: Hall coefficients"], "doubts": ["Dispersion may matter to its structure, and was left out, so any weakly bound layers or chains may lie too far apart.", "Some of these results are doubtful; see the notes after them."], "with_the_phonons'_scattering": "Its phonons weren't calculated, so its stability is unchecked too.", "Hall_coefficient_at_295_K_for_assumed_scattering_1e-10_m3_C": {"r²SCAN": {"equal_mean_free_paths": {"field along a": -7.46, "field along c": -32.0, "mean": -15.6}, "equal_relaxation_times": {"field along a": -7.01, "field along c": -42.6, "mean": -18.9}}, "PBEsol": {"equal_mean_free_paths": {"field along a": -7.65, "field along c": -34.6, "mean": -16.6}, "equal_relaxation_times": {"field along a": -7.08, "field along c": -44.5, "mean": -19.6}}, "LAK": {"equal_mean_free_paths": {"field along a": -7.16, "field along c": -31.3, "mean": -15.2}, "equal_relaxation_times": {"field along a": -6.82, "field along c": -41.6, "mean": -18.4}}, "HSE06": {"equal_mean_free_paths": {"field along a": -8.13, "field along c": -31.0, "mean": -15.7}, "equal_relaxation_times": {"field along a": -7.28, "field along c": -41.8, "mean": -18.8}}, "r²SCAN with spin–orbit coupling": {"equal_mean_free_paths": {"field along a": -7.37, "field along c": -37.2, "mean": -17.3}, "equal_relaxation_times": {"field along a": -5.99, "field along c": -46.3, "mean": -19.4}}}, "its_mean_for_equal_paths": {"sign": "All 5 methods with a value have it negative, though they share that assumption.", "range_across_methods_1e-10_m3_C": 2.1, "as_percent_of_their_mean_size": 13.0}, "from_that_mean": {"r²SCAN": {"sign": "as of electrons", "Hall_density_1e22_per_cm3": 0.399, "Hall_density_per_atom": 0.121, "Hall_mobility_for_each_nm_of_path_cm2_V_s": 3.67}, "PBEsol": {"sign": "as of electrons", "Hall_density_1e22_per_cm3": 0.375, "Hall_density_per_atom": 0.114, "Hall_mobility_for_each_nm_of_path_cm2_V_s": 3.9}, "LAK": {"sign": "as of electrons", "Hall_density_1e22_per_cm3": 0.411, "Hall_density_per_atom": 0.125, "Hall_mobility_for_each_nm_of_path_cm2_V_s": 3.58}, "HSE06": {"sign": "as of electrons", "Hall_density_1e22_per_cm3": 0.396, "Hall_density_per_atom": 0.12, "Hall_mobility_for_each_nm_of_path_cm2_V_s": 3.69}, "r²SCAN with spin–orbit coupling": {"sign": "as of electrons", "Hall_density_1e22_per_cm3": 0.36, "Hall_density_per_atom": 0.109, "Hall_mobility_for_each_nm_of_path_cm2_V_s": 3.97}}, "by_band_in_r²SCAN_for_equal_paths": {"about": "The bands near the Fermi level, upwards in energy, but for those with next to no part. Two that a screw axis sticks together on a face of the zone count as one.", "bands": [{"percent_of_the_conductivity": 48.3, "part_of_the_mean_Hall_coefficient_1e-10_m3_C": 5.67}, {"percent_of_the_conductivity": 51.7, "part_of_the_mean_Hall_coefficient_1e-10_m3_C": -21.3}]}, "magnetoresistance": {"about": "The rise of the resistivity in a field, in % and to no finer than 0.001, for equal paths. It depends only on the field times the path. A mean is over fields and currents along x, y and z. These values have no lab check.", "transverse_mean": {"r²SCAN": {"100 T nm": 1.5, "1000 T nm": 37.0}, "PBEsol": {"100 T nm": 1.7, "1000 T nm": 43.0}, "LAK": {"100 T nm": 1.4, "1000 T nm": 36.0}, "HSE06": {"100 T nm": 1.4, "1000 T nm": 31.0}, "r²SCAN with spin–orbit coupling": {"100 T nm": 1.2, "1000 T nm": 37.0}}, "longitudinal_mean": {"r²SCAN": {"100 T nm": 0.82, "1000 T nm": 24.0}, "PBEsol": {"100 T nm": 0.89, "1000 T nm": 27.0}, "LAK": {"100 T nm": 0.81, "1000 T nm": 23.0}, "HSE06": {"100 T nm": 0.75, "1000 T nm": 22.0}, "r²SCAN with spin–orbit coupling": {"100 T nm": 0.69, "1000 T nm": 23.0}}, "in_r²SCAN_at_100_T_nm": {"field along x": {"current along x": 1.2, "current along y": 2.1, "current along z": 1.2}, "field along y": {"current along x": 2.1, "current along y": 1.2, "current along z": 1.2}, "field along z": {"current along x": 1.2, "current along y": 1.2, "current along z": 0.13}}}, "Fermi_surface": {"r²SCAN": {"rho_lambda_1e-16_ohm_m2": {"along a": 74.8, "along c": 22.9, "mean": 42.6}, "mean_speed_1e5_m_s": 4.84, "ballistic_conductance_1e15_S_m2": {"(001)": 0.251, "(100)": 0.115, "(110)": 0.116, "(101)": 0.204, "(111)": 0.179}}, "PBEsol": {"rho_lambda_1e-16_ohm_m2": {"along a": 76.3, "along c": 22.7, "mean": 42.6}, "mean_speed_1e5_m_s": 4.41, "ballistic_conductance_1e15_S_m2": {"(001)": 0.254, "(100)": 0.114, "(110)": 0.116, "(101)": 0.204, "(111)": 0.178}}, "LAK": {"rho_lambda_1e-16_ohm_m2": {"along a": 72.8, "along c": 23.1, "mean": 42.4}, "mean_speed_1e5_m_s": 4.95, "ballistic_conductance_1e15_S_m2": {"(001)": 0.25, "(100)": 0.117, "(110)": 0.117, "(101)": 0.204, "(111)": 0.179}}, "HSE06": {"rho_lambda_1e-16_ohm_m2": {"along a": 78.6, "along c": 22.3, "mean": 42.7}, "mean_speed_1e5_m_s": 5.78, "ballistic_conductance_1e15_S_m2": {"(001)": 0.253, "(100)": 0.11, "(110)": 0.11, "(101)": 0.207, "(111)": 0.181}}, "r²SCAN with spin–orbit coupling": {"rho_lambda_1e-16_ohm_m2": {"along a": 77.5, "along c": 23.3, "mean": 43.7}, "mean_speed_1e5_m_s": 4.49, "ballistic_conductance_1e15_S_m2": {"(001)": 0.245, "(100)": 0.111, "(110)": 0.112, "(101)": 0.2, "(111)": 0.174}}}, "at_0_K": {"Hall_coefficient_1e-10_m3_C": {"r²SCAN": {"equal_mean_free_paths": {"field along a": -7.5, "field along c": -32.7, "mean": -15.9}, "equal_relaxation_times": {"field along a": -6.87, "field along c": -43.3, "mean": -19.0}}, "PBEsol": {"equal_mean_free_paths": {"field along a": -7.72, "field along c": -37.0, "mean": -17.5}, "equal_relaxation_times": {"field along a": -6.84, "field along c": -46.1, "mean": -19.9}}, "LAK": {"equal_mean_free_paths": {"field along a": -7.19, "field along c": -31.8, "mean": -15.4}, "equal_relaxation_times": {"field along a": -6.69, "field along c": -42.2, "mean": -18.5}}, "HSE06": {"equal_mean_free_paths": {"field along a": -8.14, "field along c": -31.3, "mean": -15.9}, "equal_relaxation_times": {"field along a": -7.2, "field along c": -42.1, "mean": -18.8}}, "r²SCAN with spin–orbit coupling": {"equal_mean_free_paths": {"field along a": -7.4, "field along c": -38.0, "mean": -17.6}, "equal_relaxation_times": {"field along a": -5.83, "field along c": -47.2, "mean": -19.6}}}, "largest_change_of_a_component_with_finer_meshes_and_sheets_in_r²SCAN": {"equal_mean_free_paths": {"1e-10_m3_C": 0.018, "percent_of_the_largest_component": 0.1}, "equal_relaxation_times": {"1e-10_m3_C": 0.002, "percent_of_the_largest_component": 0.0}}}, "copper_calculated_likewise": {"Hall_coefficient_at_295_K_1e-10_m3_C": {"with_the_phonons'_scattering": {"r²SCAN": -0.399, "PBEsol": -0.389, "RPBE": -0.477}, "equal_mean_free_paths": {"r²SCAN": -0.357, "PBEsol": -0.358, "LAK": -0.35, "HSE06": -0.375}, "equal_relaxation_times": {"r²SCAN": -0.452, "PBEsol": -0.453, "LAK": -0.444, "HSE06": -0.472}}, "transverse_magnetoresistance_at_100_T_nm_percent": {"r²SCAN": 0.027, "PBEsol": 0.027, "LAK": 0.027, "HSE06": 0.028}}, "structure_in_r²SCAN": {"conventional_cell": {"lengths_A": [6.606, 6.606, 6.9449], "angles_deg": [90.0, 90.0, 90.0]}, "primitive_vectors_A": [[6.606, 0.0, 0.0], [0.0, 6.606, 0.0], [0.0, 0.0, 6.9449]], "fractional_sites": [["Nb", 0.0, 0.0, 0.25], ["Nb", 0.0, 0.0, 0.75], ["Te", 0.1387, 0.3232, 0.0], ["Te", 0.8613, 0.6768, 0.0], ["Te", 0.6768, 0.1387, 0.0], ["Te", 0.3232, 0.8613, 0.0], ["Te", 0.8613, 0.3232, 0.5], ["Te", 0.1387, 0.6768, 0.5], ["Te", 0.3232, 0.1387, 0.5], ["Te", 0.6768, 0.8613, 0.5]]}, "notes_on_the_results": {"doubts": ["In r²SCAN its ρλ differs 3.3-fold between directions, so a polycrystal's Hall coefficient can lie far from this mean."]}, "run_times": ["r²SCAN relaxation of the crystal, with a search for lower electronic states, in our DFT code (10 atoms): 116 s on 32 vCPUs (Intel Xeon).", "r²SCAN Fermi sheets at 295 K, with their orbits in a magnetic field, in our DFT code (10 atoms): 125 s on 16 vCPUs (Intel Xeon).", "r²SCAN Fermi sheets at 0 K, with their orbits in a magnetic field, in our DFT code, 2 runs (10 atoms): 19 to 47 s each on 16 vCPUs (AMD EPYC, Intel Xeon).", "PBEsol Fermi sheets at 295 K, with their orbits in a magnetic field, in our DFT code (10 atoms): 57 s on 16 vCPUs (AMD EPYC).", "PBEsol Fermi sheets at 0 K, with their orbits in a magnetic field, in our DFT code (10 atoms): 33 s on 16 vCPUs (Intel Xeon).", "LAK Fermi sheets at 295 K, with their orbits in a magnetic field, in our DFT code (10 atoms): 68 s on 16 vCPUs (AMD EPYC).", "LAK Fermi sheets at 0 K, with their orbits in a magnetic field, in our DFT code (10 atoms): 98 s on 16 vCPUs (Intel Xeon).", "HSE06 Fermi sheets at 295 K, with their orbits in a magnetic field, in our DFT code (10 atoms): 68 s on 16 vCPUs (AMD EPYC).", "HSE06 Fermi sheets at 0 K, with their orbits in a magnetic field, in our DFT code (10 atoms): 112 s on 16 vCPUs (Intel Xeon).", "r²SCAN with spin–orbit coupling Fermi sheets at 295 K, with their orbits in a magnetic field, in our DFT code (10 atoms): 295 s on 16 vCPUs (Intel Xeon).", "r²SCAN with spin–orbit coupling Fermi sheets at 0 K, with their orbits in a magnetic field, in our DFT code (10 atoms): 43 s on 16 vCPUs (AMD EPYC)."]}